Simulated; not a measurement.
{"formula": "Cu2FeZr3S8", "space_group": "R-3m", "property": "refractive index and optical absorption", "method": {"name": "r²SCAN by independent particles, moved to HSE06's gap, without excitons, local fields, phonons or spin–orbit coupling", "program": "dft", "known_error": "We have no test on magnets, and in our tests on 54 other crystals with direct gaps over 1.2 eV, it missed the refractive index measured below the gap by 3% on average."}, "notes": ["HSE06 can open a false gap in a magnetic chalcogenide, pnictide or intermetallic compound of V, Cr, Fe, Co or Ni that is really a metal, or make a real gap far too wide: in one of our tests three times the measured one.", "The onsets share the error of HSE06's gap. In our tests on 44 magnetic insulators of 3d metals, HSE06 missed the measured gap, mostly an edge of absorption, by 0.7 eV on average, and was usually too wide.", "The remaining notes are on the crystal's structure and ground state.", "r²SCAN's large moments can open a gap in a chalcogenide or pnictide of Fe, Co or Ni that is really a metal, as FeSe is, though a real gap may also be over twice as wide.", "r²SCAN can choose the wrong magnetic order, or give one to a crystal that really has none."], "caution": "Some of these results are doubtful; see the notes after them.", "values": {"refractive_index_at_long_wavelengths": 3.65, "electronic_permittivity": 13.4, "refractive_index_at_589_nm": 3.18, "refractive_index_at_589_nm_by_polarisation": {"across c": 3.27, "along c": 2.99}, "birefringence_at_long_wavelengths": 0.092, "birefringence_at_589_nm": 0.275, "abbe_number": null, "onset_of_direct_absorption_at_1_per_μm_eV": 0.82, "onset_above_band_gap_eV": 0.0, "onset_of_direct_absorption_at_10_per_μm_eV": 1.01, "direct_absorption_at_589_nm_per_μm": 29, "efficiency_of_an_ideal_solar_cell_0.5_μm_thick_by_direct_absorption_percent": 26.2}, "structure": {"cell": {"a": 7.365, "c": 17.657}, "sites": [["Cu", "6c", 0, 0, 0.3803], ["Fe", "3a", 0, 0, 0], ["Zr", "9d", 0.5, 0, 0.5], ["S", "6c", 0, 0, 0.2496], ["S", "18h", 0.1612, 0.8388, 0.0829]], "relaxed_in": "r²SCAN", "starting_structure": "a calculated one from the Materials Project"}, "ground_state": {"method": "r²SCAN", "program": "dft", "energy_above_hull_meV_per_atom": 14, "magnetic_order": "antiferromagnetic"}, "notes_on_the_results": {"notes": ["Every transition is moved up by 0.56 eV, which makes the least direct gap 0.82 eV, as in HSE06. That is also its band gap.", "The transition across r²SCAN's least direct gap is weak: its Kane energy 2|p|²/m is 0.08 eV, as a mean over polarisations (0.12 across c and 0.01 along c). The first transition at that point whose mean Kane energy is 1 eV or more lies 1.90 eV higher.", "The polarisations' onsets lie close together: their spread, from where one reaches 1 per μm to where all do, is 0.07 eV.", "Up to 8 eV, the mean ε₂, smoothed by 0.1 eV, has peaks of 9.2 at 1.2 eV, 8.7 at 2.0 eV, 11 at 2.9 eV and 8.5 at 6.8 eV.", "Light of 589 nm lies above the direct gap, so the index there is the real part of a complex one, which we haven't tested and which can change fast with the wavelength. The mean index doesn't rise from 656 nm to 486, where it is 3.46 and 3.40, so it has no Abbe number.", "Sunlight (AM1.5G) offers 53.2 mA/cm² above the band gap of 0.82 eV, of which a film 500 nm thick on a mirror, with no reflection at its front, absorbs 53.1. With only the radiative loss of a perfect absorber with that gap, a film's efficiency would be 26.2%. That is as uncertain as the absorption near the edge.", "The shift exceeds the gap that it corrects, so the strength of the absorption near the edge is uncertain. Where that absorption is strong, the index is uncertain too, even at long wavelengths. In a magnet one shift for all transitions is crude, and those within an ion's own shell, which colour many such crystals, are missing."]}, "run_times": {"this_property": ["HSE06 single point with band energies, 2 runs (28 atoms, 16 k-points, bands at 3 k-points, spin-polarised): 1.7 to 2.0 min each on 16 vCPUs (AMD EPYC).", "HSE06 single point with band energies (28 atoms, 16 k-points, bands at 3 k-points, spin-polarised): 2.5 min on 32 vCPUs (AMD EPYC).", "PBEsol+U single point, 2 runs (28 atoms, 4 k-points, spin-polarised): 12 to 13 s each on 4 vCPUs (AMD EPYC).", "PBEsol+U search for the lowest filling of the orbitals (28 atoms, 4 k-points, spin-polarised, light settings): 3.1 min on 4 vCPUs (AMD EPYC).", "r²SCAN single point with independent-particle optics (28 atoms, 200 k-points, 285 bands, k·p interpolation between the k-points, spin-polarised): 1.7 min on 16 vCPUs (AMD EPYC).", "r²SCAN single point with independent-particle optics (28 atoms, 200 k-points, 1 k-point for the optics, 74 empty bands, spin-polarised): 70 s on 16 vCPUs (AMD EPYC).", "Together these used 3.3 vCPU-hours."]}}